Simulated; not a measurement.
{"material": "ZrNi on ZnO(0001)", "family": "contacts to zinc oxide and gallium oxide", "design": {"semiconductor": "ZnO", "face": "(0001)", "contact": "ZrNi"}, "name": "ZrNi on ZnO(0001)", "semiconductor": "ZnO", "semiconductor_face": "(0001)", "contact": "ZrNi", "contact_structure": "relaxed from COD 2310219", "contact_space_group": "Cmcm", "spin": "none, so any magnetic order is left out", "terminating_element": null, "segregated_element": null, "method": "Periodic cells of alternating semiconductor and contact, each with two interfaces and its own orientation of the contact, which takes the strain. The learned potential PET-MAD chose each cell's endings and arrangement. Our DFT code then relaxed all but the semiconductor's middle in r²SCAN (PAW, 480 eV). A barrier joins r²SCAN's Fermi level to the bulk's HSE06 band edges through the electrostatic potential in that middle, with spin–orbit coupling in the valence edge. It is the named face's, and the interface energy is the mean of that face's and the opposite one's. The interface energy is against the bulk semiconductor and the strained contact, whose strain energy is the learned potential's, at the chemical potentials given, which are in the middle of any range that is left free, and against the pure element for any added atoms. That with no reservoir has each cell at the potentials that favour it least, of those that the two crystals allow. A relaxation has settled once its forces are under 0.12 eV/Å and the next step promises under 0.03 eV, or once they are under 0.35 eV/Å and two steps have gained under 0.03 eV.", "check_against_measurements": {"summary": "This method failed its comparison with measurements on such contacts. Against published electron barriers of 28 contacts on ZnO and β-Ga₂O₃, it was 0.57 eV off (root mean square), and 0.28 eV too low on average. The difference between two contacts was 0.75 eV off, which is worse than the 0.25 eV of predicting none, as it makes barriers vary with the metal far more than measured ones do. Compounds and interface energies are unchecked. That comparison came before the search was made to favour stoichiometric faces, and a rerun of most of its cases was still worse than predicting none. The calculated gaps of ZnO and β-Ga₂O₃ are only 2.50 and 4.19 eV, against a measured 3.35 (as quoted in Allen's thesis, University of Canterbury, 2008) and 4.88 (as quoted by Mock et al., Physical Review B 96, 245205, 2017), so hole barriers are probably too low. So these values are this method's, and aren't known to be a real contact's.", "properties": {}}, "notes": ["on this polar face the barrier is rough, as the potential's slope in the semiconductor's middle is followed in a straight line to the face", "every interface is clean and at 0 K; the search lets the outer 3 to 4 Å of each crystal mix, which for a reactive metal can take up most or all of the contact, as that may be only 11 Å thick", "the search is short and can miss the lowest arrangement, and the barriers have no image lowering or band bending", "the k-mesh is shifted to leave out the zone's centre, so states at a band's very edge aren't sampled; a negative barrier means that the Fermi level lies in the band, and its size is rough", "VASP supplied the band edges' small steps from the k-mesh to the true extrema, and the spin–orbit shift", "in choosing the cells, any more or less O than a stoichiometric face has was priced at whichever end of the semiconductor's range of chemical potentials favours it least", "the search could add or remove outer atoms, so the element that meets the contact needn't be the one that usually ends this face"], "caution": "Some of these results are doubtful; see the notes after them.", "electron_barrier_eV": -0.73, "hole_barrier_eV": 3.23, "hse06_band_gap_eV": 2.5, "interface_energy_J_per_m2": -3.57, "interface_energy_with_no_reservoir_J_per_m2": -1.49, "values_are": "means over the cells", "cells_without_a_result": 0, "barrier_standard_error_eV": 0.19, "barrier_standard_error_is": "from these cells' scatter", "chemical_potentials_against_the_elements_eV": {"Zn": -1.64, "O": -1.64, "Zr": -0.46, "Ni": -0.46}, "cells": [{"contact_face": "(130)", "contact_strains_percent": [6.1, 5.8], "area_angstrom2": 63.6, "formula": "Ni20O64Zn55Zr26", "electron_barrier_eV": -0.92, "hole_barrier_eV": 3.42, "interface_energy_J_per_m2": -3.74, "rough_electron_barrier_at_the_opposite_face_eV": 0.29, "depth_of_the_deepest_atom_whose_bonding_differs_from_the_bulks_angstrom": 5.5, "k_mesh": [4, 4, 1], "largest_force_eV_per_angstrom": 0.098, "relaxation_settled": true, "thickest_mixed_layer_angstrom": 3.3, "contact_atoms": 46, "contact_atoms_over_3.6_angstrom_from_the_semiconductors": 15, "structure_from_the_learned_potential": {"lattice_angstrom": [[-1.619, 8.415, 0.0], [-6.478, -5.61, 0.0], [-1.24, 2.742, 35.056]], "species": ["Ni", "Ni", "Zr", "Zr", "Zr", "Ni", "Zr", "Ni", "Ni", "O", "Ni", "O", "Zr", "Zr", "Zr", "O", "Zr", "Zn", "O", "O", "O", "O", "Zr", "Zn", "Zn", "Zn", "Zn", "Zn", "O", "O", "O", "O", "O", "O", "O", "Zn", "Zn", "Zn", "Zn", "Zn", "Zn", "Zn", "O", "O", "O", "O", "O", "O", "O", "Zn", "Zn", "Zn", "Zn", "Zn", "Zn", "Zn", "O", "O", "O", "O", "O", "O", "O", "Zn", "Zn", "Zn", "Zn", "Zn", "Zn", "Zn", "O", "O", "O", "O", "O", "O", "O", "Zn", "Zn", "Zn", "Zn", "Zn", "Zn", "Zn", "O", "O", "O", "O", "O", "O", "O", "Zn", "Zn", "Zn", "Zn", "Zn", "Zn", "Zn", "O", "O", "O", "O", "O", "O", "O", "Zn", "Zn", "Zn", "Zn", "Zn", "Zn", "Zn", "Zn", "Zn", "Zn", "Zn", "Zn", "Zn", "O", "O", "O", "Zn", "O", "O", "Zr", "O", "O", "O", "Zr", "O", "Zr", "O", "O", "O", "Zr", "Zr", "O", "O", "Zr", "O", "Ni", "Ni", "Zr", "Ni", "Zr", "Zr", "Ni", "Ni", "Ni", "Ni", "Ni", "Zr", "Zr", "Zr", "Zr", "Ni", "Ni", "Ni", "Ni", "Zr", "Zr", "Zr", "Zr", "Ni", "Ni"], "cartesian_positions_angstrom": [[-6.144, 2.781, -15.474], [-5.288, -1.592, -15.364], [-1.489, 3.823, -14.959], [-2.243, 7.576, -14.963], [-3.737, 0.365, -14.803], [-6.202, -3.911, -14.573], [-4.749, 5.278, -14.595], [-6.228, 0.681, -14.117], [-4.076, 2.655, -14.152], [-3.112, 6.208, -13.502], [-2.633, -0.75, -12.845], [-1.252, 3.794, -12.827], [-5.542, -1.954, -12.665], [-1.731, 1.694, -12.645], [-6.411, 3.191, -12.555], [-5.434, 5.173, -12.56], [-1.544, 5.904, -12.213], [-4.489, 0.775, -12.143], [-6.272, -3.828, -11.843], [-7.548, 1.968, -11.308], [-2.844, 5.191, -10.734], [-5.445, 3.395, -10.673], [-4.761, 5.172, -10.346], [-5.019, -0.878, -10.144], [-3.082, 1.517, -10.109], [-5.958, 1.537, -10.018], [-7.038, -3.615, -9.985], [-1.204, 4.367, -9.834], [-4.851, 4.795, -8.319], [-3.273, 1.874, -8.182], [-6.438, 1.864, -8.159], [-1.662, -0.939, -8.202], [-6.473, -3.788, -8.155], [-4.876, -0.919, -8.132], [-1.605, 4.632, -7.969], [-1.662, 8.322, -7.6], [-4.855, 2.884, -7.555], [-3.21, -0.034, -7.52], [-3.192, 5.701, -7.503], [-4.904, -2.787, -7.515], [-6.454, 0.029, -7.417], [-1.655, 2.726, -7.414], [-4.86, -2.814, -5.567], [-6.472, 0.01, -5.479], [-3.244, 0.005, -5.543], [-4.857, 2.838, -5.594], [0.006, -0.01, -5.594], [-1.623, 2.782, -5.484], [-3.244, 5.611, -5.542], [-6.467, -3.776, -4.899], [-1.628, 4.672, -4.895], [-4.846, -0.946, -4.893], [-6.475, 1.9, -4.904], [-1.612, -0.922, -4.908], [-3.274, 1.862, -4.894], [-4.856, 4.687, -4.894], [-6.478, -3.74, -2.929], [-1.619, 4.675, -2.929], [-4.858, -0.935, -2.929], [-6.478, 1.87, -2.929], [-1.619, -0.935, -2.929], [-3.239, 1.87, -2.929], [-4.858, 4.675, -2.929], [-4.858, -2.805, -2.296], [-6.478, 0.0, -2.296], [-3.239, 0.0, -2.296], [-4.858, 2.805, -2.296], [0.0, 0.0, -2.296], [-1.619, 2.805, -2.296], [-3.239, 5.61, -2.296], [-4.858, -2.805, -0.316], [-6.478, 0.0, -0.316], [-3.239, 0.0, -0.316], [-4.858, 2.805, -0.316], [0.0, 0.0, -0.316], [-1.619, 2.805, -0.316], [-3.239, 5.61, -0.316], [-6.478, -3.74, 0.316], [-1.619, 4.675, 0.316], [-4.858, -0.935, 0.316], [-6.478, 1.87, 0.316], [-1.619, -0.935, 0.316], [-3.239, 1.87, 0.316], [-4.858, 4.675, 0.316], [-6.478, -3.74, 2.296], [-1.619, 4.675, 2.296], [-4.858, -0.935, 2.296], [-6.478, 1.87, 2.296], [-1.619, -0.935, 2.296], [-3.239, 1.87, 2.296], [-4.858, 4.675, 2.296], [-4.858, -2.805, 2.929], [-6.478, 0.0, 2.929], [-3.239, 0.0, 2.929], [-4.858, 2.805, 2.929], [0.0, 0.0, 2.929], [-1.619, 2.805, 2.929], [-3.239, 5.61, 2.929], [-4.886, -2.796, 4.947], [-6.459, 0.001, 4.964], [-3.221, -0.012, 4.911], [-4.908, 2.791, 4.904], [0.016, 0.034, 4.945], [-1.633, 2.849, 4.988], [-3.216, 5.552, 4.904], [-6.5, -3.702, 5.613], [-1.58, 4.71, 5.658], [-4.832, -0.968, 5.686], [-6.512, 1.884, 5.666], [-1.589, -0.979, 5.451], [-3.259, 1.873, 5.229], [-4.911, 4.662, 5.569], [-5.24, -3.122, 8.677], [-5.68, 0.467, 7.61], [-5.273, 3.126, 7.758], [-3.708, 5.161, 7.574], [-3.482, -0.833, 7.819], [-7.998, 2.691, 7.839], [-6.853, -3.796, 7.63], [-1.543, -1.228, 7.438], [-1.648, 4.696, 7.837], [-1.934, 2.792, 8.333], [-3.67, 2.09, 8.881], [-3.641, 5.142, 9.532], [-1.726, 5.894, 9.7], [-3.22, -0.758, 9.721], [-7.836, 2.337, 9.788], [-6.111, 0.106, 10.151], [-4.135, 0.904, 10.46], [-1.642, 4.022, 10.81], [-3.237, -2.516, 10.845], [-2.173, 1.229, 11.395], [-5.176, -3.626, 11.745], [-2.809, 6.747, 11.452], [-0.32, 0.344, 11.575], [-6.188, -1.644, 11.378], [-4.291, -0.929, 11.941], [-4.607, 2.264, 11.97], [-2.648, 3.01, 12.438], [-3.977, 4.73, 12.477], [-6.215, -3.196, 13.391], [-6.527, 1.18, 13.244], [-2.729, 6.224, 13.479], [-2.225, 0.454, 13.583], [-5.558, 3.708, 13.57], [-4.489, -0.695, 13.996], [-7.28, -1.105, 14.064], [-6.364, -5.434, 14.327], [-1.645, 2.319, 14.822], [-4.066, 1.732, 15.05], [-3.202, -2.552, 15.414], [-5.851, -3.044, 15.894], [-6.753, 1.136, 15.671], [-2.919, 4.139, 16.056], [-1.961, -0.151, 16.003], [-4.618, -0.667, 16.614], [-5.602, 3.513, 16.299], [-1.482, 2.192, 17.509], [-2.397, 6.359, 17.482], [-3.521, -2.677, 18.076], [-4.241, 1.63, 17.688], [-6.843, -0.947, 18.154], [-6.026, -5.288, 18.24], [-2.437, -0.186, 18.46], [-2.975, 4.093, 18.782]]}, "structure_relaxed_in_r2scan": {"lattice_angstrom": [[-1.619, 8.415, 0.0], [-6.478, -5.61, 0.0], [-1.158, 2.691, 34.935]], "species": ["Ni", "Ni", "Zr", "Zr", "Zr", "Ni", "Zr", "Ni", "Ni", "O", "Ni", "O", "Zr", "Zr", "Zr", "O", "Zr", "Zn", "O", "O", "O", "O", "Zr", "Zn", "Zn", "Zn", "Zn", "Zn", "O", "O", "O", "O", "O", "O", "O", "Zn", "Zn", "Zn", "Zn", "Zn", "Zn", "Zn", "O", "O", "O", "O", "O", "O", "O", "Zn", "Zn", "Zn", "Zn", "Zn", "Zn", "Zn", "O", "O", "O", "O", "O", "O", "O", "Zn", "Zn", "Zn", "Zn", "Zn", "Zn", "Zn", "O", "O", "O", "O", "O", "O", "O", "Zn", "Zn", "Zn", "Zn", "Zn", "Zn", "Zn", "O", "O", "O", "O", "O", "O", "O", "Zn", "Zn", "Zn", "Zn", "Zn", "Zn", "Zn", "O", "O", "O", "O", "O", "O", "O", "Zn", "Zn", "Zn", "Zn", "Zn", "Zn", "Zn", "Zn", "Zn", "Zn", "Zn", "Zn", "Zn", "O", "O", "O", "Zn", "O", "O", "Zr", "O", "O", "O", "Zr", "O", "Zr", "O", "O", "O", "Zr", "Zr", "O", "O", "Zr", "O", "Ni", "Ni", "Zr", "Ni", "Zr", "Zr", "Ni", "Ni", "Ni", "Ni", "Ni", "Zr", "Zr", "Zr", "Zr", "Ni", "Ni", "Ni", "Ni", "Zr", "Zr", "Zr", "Zr", "Ni", "Ni"], "cartesian_positions_angstrom": [[-6.208, 2.761, -15.42], [-5.475, -1.584, -15.388], [-1.68, 4.022, -14.838], [-2.325, 7.553, -14.928], [-3.847, 0.245, -14.786], [-6.183, -3.901, -14.459], [-4.85, 5.213, -14.65], [-6.244, 0.674, -14.073], [-4.032, 2.598, -14.206], [-2.987, 5.903, -13.664], [-2.716, -1.048, -12.916], [-1.291, 3.799, -12.719], [-5.576, -1.92, -12.7], [-1.767, 1.657, -12.778], [-6.315, 3.142, -12.584], [-5.349, 5.354, -12.514], [-1.514, 5.908, -12.197], [-4.406, 0.687, -12.079], [-6.251, -3.866, -12.091], [-7.488, 1.988, -11.31], [-2.83, 5.279, -10.68], [-5.36, 3.38, -10.697], [-4.761, 5.181, -10.358], [-5.106, -0.967, -10.077], [-3.017, 1.569, -10.114], [-5.948, 1.493, -10.048], [-6.947, -3.444, -10.103], [-1.212, 4.49, -9.77], [-4.842, 4.791, -8.307], [-3.248, 1.886, -8.175], [-6.419, 1.865, -8.174], [-1.66, -0.934, -8.146], [-6.457, -3.783, -8.212], [-4.878, -0.918, -8.071], [-1.611, 4.653, -7.898], [-1.646, 8.343, -7.65], [-4.843, 2.883, -7.574], [-3.216, -0.015, -7.521], [-3.213, 5.702, -7.474], [-4.9, -2.798, -7.526], [-6.444, 0.051, -7.392], [-1.61, 2.721, -7.445], [-4.861, -2.817, -5.563], [-6.466, 0.016, -5.45], [-3.242, 0.01, -5.528], [-4.852, 2.837, -5.598], [0.016, -0.007, -5.606], [-1.613, 2.778, -5.496], [-3.248, 5.613, -5.505], [-6.465, -3.778, -4.907], [-1.624, 4.666, -4.906], [-4.839, -0.948, -4.9], [-6.472, 1.91, -4.91], [-1.602, -0.911, -4.921], [-3.264, 1.871, -4.905], [-4.86, 4.684, -4.898], [-6.478, -3.74, -2.929], [-1.619, 4.675, -2.929], [-4.858, -0.935, -2.929], [-6.478, 1.87, -2.929], [-1.619, -0.935, -2.929], [-3.239, 1.87, -2.929], [-4.858, 4.675, -2.929], [-4.858, -2.805, -2.296], [-6.478, 0.0, -2.296], [-3.239, 0.0, -2.296], [-4.858, 2.805, -2.296], [0.0, 0.0, -2.296], [-1.619, 2.805, -2.296], [-3.239, 5.61, -2.296], [-4.858, -2.805, -0.316], [-6.478, 0.0, -0.316], [-3.239, 0.0, -0.316], [-4.858, 2.805, -0.316], [0.0, 0.0, -0.316], [-1.619, 2.805, -0.316], [-3.239, 5.61, -0.316], [-6.478, -3.74, 0.316], [-1.619, 4.675, 0.316], [-4.858, -0.935, 0.316], [-6.478, 1.87, 0.316], [-1.619, -0.935, 0.316], [-3.239, 1.87, 0.316], [-4.858, 4.675, 0.316], [-6.478, -3.74, 2.296], [-1.619, 4.675, 2.296], [-4.858, -0.935, 2.296], [-6.478, 1.87, 2.296], [-1.619, -0.935, 2.296], [-3.239, 1.87, 2.296], [-4.858, 4.675, 2.296], [-4.858, -2.805, 2.929], [-6.478, 0.0, 2.929], [-3.239, 0.0, 2.929], [-4.858, 2.805, 2.929], [0.0, 0.0, 2.929], [-1.619, 2.805, 2.929], [-3.239, 5.61, 2.929], [-4.855, -2.82, 4.945], [-6.43, -0.044, 4.923], [-3.197, 0.008, 4.915], [-4.923, 2.761, 4.907], [0.082, 0.024, 4.939], [-1.629, 2.827, 4.96], [-3.205, 5.6, 4.884], [-6.479, -3.72, 5.618], [-1.58, 4.708, 5.522], [-4.802, -0.963, 5.666], [-6.464, 1.822, 5.807], [-1.541, -0.923, 5.486], [-3.274, 1.887, 5.27], [-4.88, 4.624, 5.613], [-5.253, -3.136, 8.624], [-5.993, 0.056, 7.714], [-5.251, 3.357, 7.954], [-3.5, 5.258, 7.468], [-3.518, -1.008, 7.809], [-7.866, 2.786, 7.884], [-6.926, -3.725, 7.598], [-1.476, -1.169, 7.451], [-1.456, 4.79, 7.888], [-2.002, 2.85, 8.214], [-3.747, 2.198, 8.805], [-3.641, 5.2, 9.453], [-1.752, 5.965, 9.786], [-3.19, -0.695, 9.656], [-7.809, 2.355, 9.832], [-6.058, 0.117, 9.912], [-4.108, 0.947, 10.362], [-1.645, 4.143, 10.881], [-3.239, -2.487, 10.799], [-2.12, 1.336, 11.242], [-5.24, -3.583, 11.606], [-2.907, 6.815, 11.448], [-0.328, 0.39, 11.603], [-6.158, -1.658, 11.252], [-4.333, -0.879, 11.865], [-4.579, 2.262, 11.913], [-2.674, 3.004, 12.397], [-4.02, 4.749, 12.428], [-6.152, -3.151, 13.345], [-6.688, 1.187, 13.258], [-2.792, 6.22, 13.479], [-2.275, 0.423, 13.58], [-5.523, 3.646, 13.581], [-4.606, -0.628, 13.935], [-7.289, -1.102, 14.118], [-6.383, -5.365, 14.36], [-1.64, 2.317, 14.699], [-4.075, 1.745, 14.988], [-3.26, -2.559, 15.34], [-5.889, -3.018, 15.871], [-6.85, 1.089, 15.689], [-2.946, 4.081, 16.025], [-2.019, -0.165, 15.945], [-4.66, -0.686, 16.569], [-5.669, 3.469, 16.217], [-1.575, 2.174, 17.466], [-2.463, 6.323, 17.446], [-3.497, -2.774, 17.996], [-4.28, 1.59, 17.604], [-6.947, -1.032, 18.125], [-6.059, -5.293, 18.162], [-2.452, -0.183, 18.352], [-3.007, 4.186, 18.983]]}}, {"contact_face": "(110)", "contact_strains_percent": [7.0, 6.4], "area_angstrom2": 72.7, "formula": "Ni24O72Zn64Zr34", "electron_barrier_eV": -0.54, "hole_barrier_eV": 3.04, "interface_energy_J_per_m2": -3.39, "rough_electron_barrier_at_the_opposite_face_eV": -0.2, "depth_of_the_deepest_atom_whose_bonding_differs_from_the_bulks_angstrom": 5.4, "k_mesh": [6, 2, 1], "largest_force_eV_per_angstrom": 0.312, "relaxation_settled": false, "thickest_mixed_layer_angstrom": 4.4, "contact_atoms": 58, "contact_atoms_over_3.6_angstrom_from_the_semiconductors": 22, "structure_from_the_learned_potential": {"lattice_angstrom": [[0.0, 5.61, 0.0], [-12.955, 0.0, 0.0], [5.582, 1.012, 35.862]], "species": ["Zr", "Zr", "Zr", "Ni", "Ni", "Ni", "Ni", "Ni", "Ni", "Zr", "Zr", "O", "Zn", "Zr", "O", "Zr", "Zr", "O", "Zr", "Zn", "O", "O", "O", "Zr", "O", "O", "Zn", "Zr", "Zn", "Zn", "Zn", "Zn", "Zn", "O", "O", "O", "O", "O", "O", "O", "O", "Zn", "Zn", "Zn", "Zn", "Zn", "Zn", "Zn", "Zn", "O", "O", "O", "O", "O", "O", "O", "O", "Zn", "Zn", "Zn", "Zn", "Zn", "Zn", "Zn", "Zn", "O", "O", "O", "O", "O", "O", "O", "O", "Zn", "Zn", "Zn", "Zn", "Zn", "Zn", "Zn", "Zn", "O", "O", "O", "O", "O", "O", "O", "O", "Zn", "Zn", "Zn", "Zn", "Zn", "Zn", "Zn", "Zn", "O", "O", "O", "O", "O", "O", "O", "O", "Zn", "Zn", "Zn", "Zn", "Zn", "Zn", "Zn", "Zn", "O", "O", "O", "O", "O", "O", "O", "O", "Zn", "Zn", "Zn", "Zn", "Zn", "Zn", "Zn", "Zn", "Zn", "Zn", "Zn", "Zn", "Zn", "O", "O", "Zn", "O", "Zn", "O", "O", "O", "Zn", "Zr", "O", "O", "O", "O", "O", "O", "Zr", "O", "Zr", "O", "Zr", "Zr", "Zr", "O", "Zr", "O", "Zr", "Ni", "Ni", "Ni", "Ni", "Ni", "Ni", "Zr", "Zr", "Zr", "Zr", "Zr", "Zr", "Ni", "Ni", "Ni", "Ni", "Ni", "Ni", "Zr", "Zr", "Zr", "Zr", "Zr", "Zr", "Ni", "Ni", "Ni", "Ni", "Ni", "Ni", "Zr", "Zr", "Zr"], "cartesian_positions_angstrom": [[-5.125, 5.402, -15.468], [-8.632, 5.168, -15.238], [-13.637, 4.908, -15.239], [-13.416, 1.754, -14.876], [-8.948, 2.2, -15.167], [-4.967, 2.427, -14.527], [-2.823, 0.858, -14.22], [-6.911, 0.967, -13.918], [-10.969, 0.724, -14.379], [-10.967, 3.572, -13.856], [-6.79, 3.753, -12.807], [-12.934, 4.118, -13.304], [-3.501, 4.122, -13.831], [-1.504, 2.779, -12.679], [-8.821, 3.496, -13.642], [-4.885, 0.991, -12.305], [-9.019, 1.224, -12.424], [-11.01, 1.834, -12.688], [-12.479, 0.348, -12.268], [-2.216, 5.477, -12.167], [-5.738, 4.97, -11.397], [-5.469, 2.536, -11.109], [-0.235, 2.103, -11.131], [-4.28, 4.055, -10.276], [-3.487, 0.306, -10.538], [-2.588, 2.938, -10.689], [-0.595, 4.424, -10.199], [-1.725, 1.314, -9.768], [-11.047, 5.19, -10.012], [-8.383, 4.784, -10.281], [-7.186, 2.004, -10.22], [-11.348, 2.938, -10.793], [-9.587, 1.683, -9.78], [-4.784, 4.51, -8.32], [-1.61, 4.871, -8.345], [-6.483, 1.817, -8.304], [-8.064, 4.614, -8.251], [-0.244, 1.912, -8.252], [-3.126, 1.876, -8.173], [-11.301, 4.729, -8.043], [-9.716, 1.842, -7.858], [-4.884, 2.63, -7.528], [-6.472, -0.047, -7.64], [0.074, 0.098, -7.454], [-3.31, 5.615, -7.479], [-9.615, -0.08, -7.399], [-8.041, 2.799, -7.472], [-11.418, 2.807, -7.584], [-1.662, 3.064, -7.409], [-9.688, -0.018, -5.459], [-11.378, 2.812, -5.588], [-6.443, -0.022, -5.658], [-8.065, 2.8, -5.519], [-3.266, -0.003, -5.56], [-4.86, 2.777, -5.595], [-0.012, 0.03, -5.526], [-1.64, 2.86, -5.509], [-11.334, 4.664, -4.892], [-0.005, 1.904, -4.878], [-8.049, 4.668, -4.882], [-9.736, 1.89, -4.918], [-4.882, 4.638, -4.895], [-6.476, 1.819, -4.894], [-1.625, 4.729, -4.864], [-3.248, 1.874, -4.883], [-11.336, 4.675, -2.929], [0.0, 1.87, -2.929], [-8.097, 4.675, -2.929], [-9.716, 1.87, -2.929], [-4.858, 4.675, -2.929], [-6.478, 1.87, -2.929], [-1.619, 4.675, -2.929], [-3.239, 1.87, -2.929], [-9.716, 0.0, -2.296], [-11.336, 2.805, -2.296], [-6.478, 0.0, -2.296], [-8.097, 2.805, -2.296], [-3.239, 0.0, -2.296], [-4.858, 2.805, -2.296], [0.0, 0.0, -2.296], [-1.619, 2.805, -2.296], [-9.716, 0.0, -0.316], [-11.336, 2.805, -0.316], [-6.478, 0.0, -0.316], [-8.097, 2.805, -0.316], [-3.239, 0.0, -0.316], [-4.858, 2.805, -0.316], [0.0, 0.0, -0.316], [-1.619, 2.805, -0.316], [-11.336, 4.675, 0.316], [0.0, 1.87, 0.316], [-8.097, 4.675, 0.316], [-9.716, 1.87, 0.316], [-4.858, 4.675, 0.316], [-6.478, 1.87, 0.316], [-1.619, 4.675, 0.316], [-3.239, 1.87, 0.316], [-11.336, 4.675, 2.296], [0.0, 1.87, 2.296], [-8.097, 4.675, 2.296], [-9.716, 1.87, 2.296], [-4.858, 4.675, 2.296], [-6.478, 1.87, 2.296], [-1.619, 4.675, 2.296], [-3.239, 1.87, 2.296], [-9.716, 0.0, 2.929], [-11.336, 2.805, 2.929], [-6.478, 0.0, 2.929], [-8.097, 2.805, 2.929], [-3.239, 0.0, 2.929], [-4.858, 2.805, 2.929], [0.0, 0.0, 2.929], [-1.619, 2.805, 2.929], [-9.662, -0.042, 4.946], [-11.302, 2.795, 4.972], [-6.502, -0.057, 4.956], [-8.082, 2.816, 4.937], [-3.337, 0.02, 4.932], [-4.903, 2.805, 4.955], [0.059, 0.026, 4.909], [-1.652, 2.871, 5.006], [-11.273, 4.669, 5.516], [0.02, 1.893, 5.412], [-8.077, 4.619, 5.749], [-9.651, 1.828, 5.492], [-4.926, 4.631, 5.619], [-6.511, 1.814, 5.523], [-1.643, 4.902, 5.425], [-3.33, 1.872, 5.491], [-1.691, 3.278, 7.149], [-0.262, 5.343, 7.706], [-8.082, 2.848, 8.041], [-3.06, 5.392, 7.828], [-11.357, 2.65, 7.81], [-9.696, 1.736, 7.539], [-6.506, 1.692, 7.525], [-6.773, 5.363, 7.97], [-0.21, 1.892, 7.567], [-9.44, 5.385, 7.885], [-3.064, 1.883, 7.624], [-11.366, 4.602, 7.609], [-4.868, 4.547, 7.777], [-4.884, 2.529, 8.207], [-1.516, 1.808, 9.445], [-9.606, 5.068, 9.834], [-0.193, 0.198, 9.694], [-3.12, 0.372, 9.893], [-6.64, 5.352, 10.07], [-2.789, 3.322, 10.175], [-0.056, 3.229, 10.265], [-11.462, 4.858, 10.534], [-5.144, 2.482, 10.242], [-4.72, 4.563, 10.493], [-7.945, 2.592, 10.04], [-8.297, 4.252, 11.152], [-1.598, 4.79, 11.125], [-6.767, 1.527, 11.255], [-1.503, 1.311, 11.628], [-3.592, 1.982, 11.76], [-11.315, 0.87, 11.753], [-12.633, 2.381, 12.178], [-3.646, 4.79, 12.791], [-12.366, 5.02, 12.982], [-7.874, 5.508, 13.244], [-10.094, 3.76, 13.126], [-5.75, 3.434, 12.968], [-1.506, 3.592, 13.673], [-10.111, 0.899, 13.523], [-1.655, 0.6, 13.963], [-5.528, 0.483, 13.933], [-7.738, 3.212, 14.489], [-12.114, 3.486, 14.969], [-3.761, 3.354, 14.899], [-7.795, 0.628, 15.531], [-12.148, 0.717, 15.314], [-3.628, 0.589, 15.676], [-5.752, 4.56, 16.232], [-9.884, 4.741, 15.648], [-1.404, 4.778, 16.159], [-5.79, 1.634, 16.862], [-9.87, 1.852, 16.676], [-1.458, 1.976, 16.669], [-8.063, 4.717, 17.58], [-11.949, 4.998, 17.558], [-3.53, 4.798, 17.807], [-7.931, 1.833, 18.406], [-12.128, 2.095, 18.014], [-3.491, 1.959, 18.385], [-5.632, 5.977, 19.336], [-10.153, 6.179, 19.065], [-1.292, 5.99, 18.616], [-5.806, 3.177, 19.366], [-10.135, 3.293, 19.672], [-1.139, 3.362, 19.495]]}, "structure_relaxed_in_r2scan": {"lattice_angstrom": [[0.0, 5.61, 0.0], [-12.955, 0.0, 0.0], [5.819, 0.824, 35.972]], "species": ["Zr", "Zr", "Zr", "Ni", "Ni", "Ni", "Ni", "Ni", "Ni", "Zr", "Zr", "O", "Zn", "Zr", "O", "Zr", "Zr", "O", "Zr", "Zn", "O", "O", "O", "Zr", "O", "O", "Zn", "Zr", "Zn", "Zn", "Zn", "Zn", "Zn", "O", "O", "O", "O", "O", "O", "O", "O", "Zn", "Zn", "Zn", "Zn", "Zn", "Zn", "Zn", "Zn", "O", "O", "O", "O", "O", "O", "O", "O", "Zn", "Zn", "Zn", "Zn", "Zn", "Zn", "Zn", "Zn", "O", "O", "O", "O", "O", "O", "O", "O", "Zn", "Zn", "Zn", "Zn", "Zn", "Zn", "Zn", "Zn", "O", "O", "O", "O", "O", "O", "O", "O", "Zn", "Zn", "Zn", "Zn", "Zn", "Zn", "Zn", "Zn", "O", "O", "O", "O", "O", "O", "O", "O", "Zn", "Zn", "Zn", "Zn", "Zn", "Zn", "Zn", "Zn", "O", "O", "O", "O", "O", "O", "O", "O", "Zn", "Zn", "Zn", "Zn", "Zn", "Zn", "Zn", "Zn", "Zn", "Zn", "Zn", "Zn", "Zn", "O", "O", "Zn", "O", "Zn", "O", "O", "O", "Zn", "Zr", "O", "O", "O", "O", "O", "O", "Zr", "O", "Zr", "O", "Zr", "Zr", "Zr", "O", "Zr", "O", "Zr", "Ni", "Ni", "Ni", "Ni", "Ni", "Ni", "Zr", "Zr", "Zr", "Zr", "Zr", "Zr", "Ni", "Ni", "Ni", "Ni", "Ni", "Ni", "Zr", "Zr", "Zr", "Zr", "Zr", "Zr", "Ni", "Ni", "Ni", "Ni", "Ni", "Ni", "Zr", "Zr", "Zr"], "cartesian_positions_angstrom": [[-5.308, 5.56, -15.481], [-8.835, 5.304, -15.411], [-13.551, 5.059, -15.278], [-13.388, 1.942, -14.842], [-9.184, 2.244, -15.251], [-5.094, 2.706, -14.68], [-2.948, 1.108, -14.268], [-7.086, 1.285, -13.964], [-11.151, 0.668, -14.689], [-10.915, 3.565, -13.662], [-6.93, 3.855, -12.873], [-12.892, 4.267, -13.26], [-3.313, 4.266, -14.251], [-1.502, 2.944, -12.668], [-8.911, 4.369, -13.349], [-4.985, 1.118, -12.47], [-9.256, 0.715, -12.488], [-10.856, 2.094, -12.251], [-12.456, 0.573, -12.38], [-2.253, 5.626, -12.319], [-5.641, 5.006, -11.651], [-5.52, 2.574, -11.173], [-0.319, 2.232, -11.066], [-4.356, 4.128, -10.339], [-3.477, 0.314, -10.56], [-2.691, 3.023, -10.732], [-0.492, 4.514, -10.256], [-1.828, 1.38, -9.809], [-11.011, 5.096, -10.08], [-8.332, 4.6, -10.161], [-7.254, 2.114, -10.315], [-11.42, 2.713, -10.39], [-9.487, 1.42, -9.708], [-4.803, 4.527, -8.349], [-1.607, 4.862, -8.382], [-6.471, 1.825, -8.314], [-8.074, 4.604, -8.131], [-0.311, 1.908, -8.264], [-3.139, 1.89, -8.164], [-11.321, 4.757, -7.981], [-9.665, 1.794, -7.787], [-4.887, 2.653, -7.546], [-6.47, -0.023, -7.651], [0.043, 0.114, -7.485], [-3.293, 5.603, -7.516], [-9.648, -0.118, -7.321], [-8.009, 2.765, -7.444], [-11.377, 2.805, -7.668], [-1.647, 3.081, -7.41], [-9.694, -0.03, -5.38], [-11.38, 2.804, -5.62], [-6.435, -0.016, -5.648], [-8.054, 2.795, -5.48], [-3.266, 0.0, -5.582], [-4.855, 2.785, -5.597], [-0.027, 0.035, -5.53], [-1.644, 2.865, -5.505], [-11.36, 4.65, -4.912], [0.002, 1.905, -4.896], [-8.036, 4.668, -4.887], [-9.744, 1.896, -4.936], [-4.874, 4.645, -4.908], [-6.462, 1.82, -4.898], [-1.63, 4.737, -4.871], [-3.246, 1.873, -4.9], [-11.336, 4.675, -2.929], [0.0, 1.87, -2.929], [-8.097, 4.675, -2.929], [-9.716, 1.87, -2.929], [-4.858, 4.675, -2.929], [-6.478, 1.87, -2.929], [-1.619, 4.675, -2.929], [-3.239, 1.87, -2.929], [-9.716, 0.0, -2.296], [-11.336, 2.805, -2.296], [-6.478, 0.0, -2.296], [-8.097, 2.805, -2.296], [-3.239, 0.0, -2.296], [-4.858, 2.805, -2.296], [0.0, 0.0, -2.296], [-1.619, 2.805, -2.296], [-9.716, 0.0, -0.316], [-11.336, 2.805, -0.316], [-6.478, 0.0, -0.316], [-8.097, 2.805, -0.316], [-3.239, 0.0, -0.316], [-4.858, 2.805, -0.316], [0.0, 0.0, -0.316], [-1.619, 2.805, -0.316], [-11.336, 4.675, 0.316], [0.0, 1.87, 0.316], [-8.097, 4.675, 0.316], [-9.716, 1.87, 0.316], [-4.858, 4.675, 0.316], [-6.478, 1.87, 0.316], [-1.619, 4.675, 0.316], [-3.239, 1.87, 0.316], [-11.336, 4.675, 2.296], [0.0, 1.87, 2.296], [-8.097, 4.675, 2.296], [-9.716, 1.87, 2.296], [-4.858, 4.675, 2.296], [-6.478, 1.87, 2.296], [-1.619, 4.675, 2.296], [-3.239, 1.87, 2.296], [-9.716, 0.0, 2.929], [-11.336, 2.805, 2.929], [-6.478, 0.0, 2.929], [-8.097, 2.805, 2.929], [-3.239, 0.0, 2.929], [-4.858, 2.805, 2.929], [0.0, 0.0, 2.929], [-1.619, 2.805, 2.929], [-9.69, -0.111, 4.932], [-11.298, 2.782, 4.964], [-6.465, -0.075, 4.952], [-8.054, 2.751, 4.959], [-3.162, 0.114, 4.838], [-4.859, 2.831, 4.962], [0.015, 0.131, 4.832], [-1.631, 2.877, 4.95], [-11.396, 4.682, 5.618], [-0.023, 1.937, 5.591], [-8.076, 4.6, 5.666], [-9.676, 1.771, 5.513], [-4.749, 4.718, 5.561], [-6.432, 1.802, 5.603], [-1.555, 4.792, 5.406], [-3.244, 1.918, 5.595], [-2.087, 3.749, 7.585], [0.11, 5.01, 7.658], [-8.075, 2.605, 8.227], [-3.667, 5.529, 7.734], [-11.335, 2.295, 7.885], [-9.604, 1.53, 7.545], [-6.469, 1.6, 7.617], [-6.806, 5.285, 8.172], [-0.142, 1.597, 7.62], [-9.34, 5.174, 8.058], [-3.071, 1.966, 7.716], [-11.033, 4.104, 8.489], [-5.11, 4.38, 8.594], [-4.907, 2.427, 8.479], [-1.444, 1.701, 9.353], [-9.487, 5.385, 10.108], [-0.144, 0.084, 9.748], [-3.085, 0.301, 9.95], [-6.667, 5.471, 10.332], [-2.718, 3.168, 10.257], [-0.048, 3.075, 10.333], [-11.38, 4.74, 10.462], [-5.1, 2.431, 10.533], [-4.751, 4.566, 10.695], [-7.838, 2.627, 10.172], [-8.236, 4.315, 11.215], [-1.544, 4.661, 11.079], [-6.74, 1.571, 11.59], [-1.42, 1.176, 11.683], [-3.485, 1.872, 11.878], [-11.254, 0.633, 11.947], [-12.512, 2.224, 12.172], [-3.397, 4.6, 12.957], [-12.268, 4.861, 12.977], [-7.718, 5.334, 13.406], [-10.007, 3.474, 13.176], [-5.586, 3.254, 13.361], [-1.284, 3.39, 13.748], [-10.006, 0.642, 13.67], [-1.457, 0.415, 13.978], [-5.332, 0.278, 13.977], [-7.767, 3.068, 14.677], [-11.944, 3.393, 14.988], [-3.513, 3.168, 14.994], [-7.738, 0.513, 15.644], [-12.013, 0.542, 15.453], [-3.412, 0.437, 15.683], [-5.613, 4.491, 16.25], [-9.82, 4.577, 15.919], [-1.218, 4.615, 16.232], [-5.642, 1.638, 16.812], [-9.848, 1.73, 16.801], [-1.197, 1.839, 16.715], [-7.859, 4.707, 17.675], [-11.851, 4.829, 17.714], [-3.413, 4.667, 17.791], [-7.786, 1.801, 18.417], [-11.989, 1.999, 18.246], [-3.358, 1.828, 18.242], [-5.589, 5.904, 19.01], [-9.968, 6.066, 19.219], [-1.205, 5.919, 18.698], [-5.633, 3.156, 19.451], [-9.868, 3.16, 19.658], [-1.131, 3.305, 19.587]]}}], "notes_on_the_results": {"notes": ["in cells 1 and 2 one or more of the contact's atoms have at least four O neighbours, as in their oxide, which the mixed layer's thickness can miss; the barrier is that of this reacted interface", "in cells 1 and 2 the two interfaces together hold much more O than the semiconductor's formula gives, as the search could add and remove atoms; a real contact with less O to draw on could have another barrier", "the relaxation of cell 2 stopped before it had settled, so those values aren't a fully relaxed interface's", "at electron barriers under 0.37 eV the Fermi level is inside r²SCAN's own conduction band, whose electrons may hold the barrier up", "in all of its cells the two crystals have mixed, so the interface isn't abrupt: the barrier there is that of the mixed layer found, and not of the contact's own crystal and face, and the interface energy includes the heat of that reaction, as far as this thin cell and short search let it go", "the search could add or remove atoms at the chemical potentials given, as if from a reservoir, and the interface energy includes what that gained; had the two crystals been their only source, with pure elements left over, the same cells would give −1.49 J/m², or less if those elements reacted in turn"]}, "run_times": ["structure search with the learned potential PET-MAD, 2 runs (165 to 194 atoms): 718 to 913 s each on 16 vCPUs (AMD EPYC).", "r²SCAN relaxation in our DFT code, 2 runs (165 to 194 atoms): 420 to 1,646 s each on 16 vCPUs (AMD EPYC).", "r²SCAN single point in our DFT code (165 atoms): 803 s on 16 vCPUs (AMD EPYC).", "r²SCAN single point in our DFT code (194 atoms): 484 s on 16 vCPUs (Intel Xeon)."]}